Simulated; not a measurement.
{"formula": "Pr5C2Cl9", "space_group": "P-1", "property": "elastic stiffness", "method": {"name": "r²SCAN, from the stresses under strains of about 1% with the atoms relaxed, at 0 K", "program": "our DFT code", "known_error": "In our tests of r²SCAN on semiconductors and insulators without moments, the bulk modulus was typically 6% from the measured one (167 crystals), and the shear modulus 4%, mostly too high (57)."}, "notes": ["The constants are the independent ones, in Voigt's notation, with x along a and y in the plane of a and b.", "The first three moduli are a polycrystal's, as Hill's means of Reuss's and Voigt's bounds, and they give the sound speeds and the Debye temperature. The hydrostatic bulk modulus is a single crystal's, in the limit of zero pressure. The minimum conductivity is Cahill's estimate of what vibrations alone would carry in the same solid fully disordered, at high temperature, and isn't the crystal's.", "An elastically stable crystal can still have unstable vibrations.", "With 4f held in the core, any softening from those electrons' order or their response to a strain is left out. In our tests on 19 such crystals of trivalent lanthanides, eight of them elements, the bulk modulus was typically 4% from the measured one.", "The remaining notes are on the crystal's structure and ground state.", "Pr is calculated as trivalent, with its 4f electrons held in the core, so their moment and levels are left out. Its PAW file is pslibrary's, regenerated with an added f projector that was set by agreement with VASP.", "The gap of a halide in r²SCAN is typically 25 to 35% too narrow, by our tests."], "values": {"bulk_modulus_GPa": 38.7, "shear_modulus_GPa": 18.3, "young_modulus_GPa": 47.5, "poisson_ratio": 0.3, "elastically_stable": true, "elastic_constants_GPa": {"C11": 89.8, "C12": 35.7, "C13": 18.7, "C22": 82.3, "C23": 19.0, "C33": 53.6, "C44": 15.0, "C55": 13.7, "C66": 18.5, "C14": 2.0, "C15": -0.7, "C16": 4.0, "C24": -1.8, "C25": -0.7, "C26": -2.3, "C34": -8.5, "C35": -2.1, "C36": -0.9, "C45": -0.4, "C46": 1.3, "C56": 0.1}, "density_g_per_cm3": 4.45, "hydrostatic_bulk_modulus_GPa": 36.0, "bulk_modulus_bounds_GPa": [36.0, 41.4], "shear_modulus_bounds_GPa": [17.1, 19.6], "universal_anisotropy_index": 0.88, "bulk_over_shear_modulus": 2.11, "young_moduli_along_x_y_z_GPa": [69.4, 64.7, 42.6], "linear_compressibilities_along_x_y_z_per_TPa": [5.01, 6.46, 16.2], "longitudinal_sound_speed_km_per_s": 3.77, "transverse_sound_speed_km_per_s": 2.03, "mean_sound_speed_km_per_s": 2.27, "debye_temperature_K": 233, "minimum_lattice_thermal_conductivity_W_per_m_K": 0.52}, "structure": {"cell": {"a": 8.578, "b": 8.668, "c": 12.06, "alpha": 84.41, "beta": 85.12, "gamma": 61.18}, "sites": [["Pr", "2i", 0.102, 0.2033, 0.5029], ["Pr", "2i", 0.1334, 0.7697, 0.7694], ["Pr", "2i", 0.2036, 0.1858, 0.9966], ["Pr", "2i", 0.2273, 0.429, 0.243], ["Pr", "2i", 0.3943, 0.9027, 0.2812], ["C", "2i", 0.1406, 0.1997, 0.3097], ["C", "2i", 0.1697, 0.1903, 0.1908], ["Cl", "1a", 0, 0, 0], ["Cl", "1f", 0.5, 0, 0.5], ["Cl", "2i", 0.0804, 0.8414, 0.2714], ["Cl", "2i", 0.1626, 0.3655, 0.7595], ["Cl", "2i", 0.1776, 0.5516, 0.0058], ["Cl", "2i", 0.2174, 0.8303, 0.5323], ["Cl", "2i", 0.2196, 0.46, 0.4777], ["Cl", "2i", 0.4007, 0.9053, 0.7766], ["Cl", "2i", 0.4573, 0.8274, 0.0524], ["Cl", "2i", 0.489, 0.4827, 0.7306]], "relaxed_in": "r²SCAN", "starting_structure": "a measured one from the Crystallography Open Database"}, "ground_state": {"method": "r²SCAN", "program": "our DFT code", "energy_above_hull_meV_per_atom": 0, "magnetic_order_without_4f_moments": "none"}, "run_times": {"this_property": ["Our DFT code, r²SCAN relaxation in a fixed cell for the elastic constants, 13 runs (32 atoms, 32 k-points): from 41 s (4 steps) to 57 s (6 steps) on 16 vCPUs (AMD EPYC), summing to 11 min."]}}